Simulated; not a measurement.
{"material": "VCoSi on AlN(000-1)", "family": "contacts to nitride semiconductors", "design": {"semiconductor": "AlN", "face": "(000-1)", "contact": "VCoSi"}, "name": "VCoSi on AlN(000-1)", "semiconductor": "AlN", "semiconductor_face": "(000-1)", "contact": "VCoSi", "contact_structure": "relaxed from COD 8102916", "contact_space_group": "Pnma", "spin": "none, so any magnetic order is left out", "terminating_element": null, "segregated_element": null, "method": "Periodic cells of alternating semiconductor and contact, each with two interfaces and its own orientation of the contact, which takes the strain. The learned potential PET-MAD chose each cell's endings and arrangement. Our DFT code then relaxed all but the semiconductor's middle in r²SCAN (PAW, 480 eV). A barrier joins r²SCAN's Fermi level to the bulk's HSE06 band edges through the electrostatic potential in that middle, with spin–orbit coupling in the valence edge. It is the named face's, and the interface energy is the mean of that face's and the opposite one's. The interface energy is against the bulk semiconductor and the strained contact, whose strain energy is the learned potential's, at the chemical potentials given, which are in the middle of any range that is left free, and against the pure element for any added atoms. That with no reservoir has each cell at the potentials that favour it least, of those that the two crystals allow. A relaxation has settled once its forces are under 0.12 eV/Å and the next step promises under 0.03 eV, or once they are under 0.35 eV/Å and two steps have gained under 0.03 eV.", "check_against_measurements": {"summary": "This method failed its comparison with measurements on such contacts. Against published electron barriers of 13 contacts on GaN and AlN, it was 1.16 eV off (root mean square), though studies of n-type and p-type layers differ by more than that among themselves. Within one study, the difference between two contacts was 1.00 eV off, which is worse than the 0.42 eV of predicting none. AlGaN₂, BN, most compounds and interface energies are unchecked. That comparison came before the search was made to favour stoichiometric faces, and a rerun of most of its cases was still worse than predicting none. The calculated gaps of GaN and AlN are 3.15 and 5.61 eV, against a measured 3.43 (Liu et al., MRS Proceedings) and 6.02 (Physical Review B 82, 075208, 2010). So these values are this method's, and aren't known to be a real contact's.", "properties": {}}, "notes": ["with one cell, the barrier is that of the arrangement found, and another search could give a different one", "on this polar face the barrier is rough, as the potential's slope in the semiconductor's middle is followed in a straight line to the face", "every interface is clean and at 0 K; the search lets the outer 3 to 4 Å of each crystal mix, which for a reactive metal can take up most or all of the contact, as that may be only 11 Å thick", "the search is short and can miss the lowest arrangement, and the barriers have no image lowering or band bending", "the k-mesh is shifted to leave out the zone's centre, so states at a band's very edge aren't sampled; a negative barrier means that the Fermi level lies in the band, and its size is rough", "VASP supplied the band edges' small steps from the k-mesh to the true extrema, and the spin–orbit shift", "in choosing the cells, any more or less N than a stoichiometric face has was priced at whichever end of the semiconductor's range of chemical potentials favours it least", "the search could add or remove outer atoms, so the element that meets the contact needn't be the one that usually ends this face"], "electron_barrier_eV": 2.68, "hole_barrier_eV": 2.93, "hse06_band_gap_eV": 5.61, "interface_energy_J_per_m2": 3.12, "interface_energy_with_no_reservoir_J_per_m2": 3.25, "values_are": "means over the cells", "cells_without_a_result": 0, "barrier_standard_error_eV": 0.27, "barrier_standard_error_is": "from the 0.27 eV by which such a contact's cells usually scatter", "chemical_potentials_against_the_elements_eV": {"Al": -1.63, "N": -1.63, "V": -0.55, "Co": -0.55, "Si": -0.55}, "cells": [{"contact_face": "(001)", "contact_strains_percent": [4.8, 2.0], "area_angstrom2": 66.8, "formula": "Al72Co28N72Si28V26", "electron_barrier_eV": 2.68, "hole_barrier_eV": 2.93, "interface_energy_J_per_m2": 3.12, "rough_electron_barrier_at_the_opposite_face_eV": 2.78, "k_mesh": [4, 4, 1], "largest_force_eV_per_angstrom": 0.096, "relaxation_settled": true, "thickest_mixed_layer_angstrom": 0.0, "contact_atoms": 82, "contact_atoms_over_3.6_angstrom_from_the_semiconductors": 59, "structure_from_the_learned_potential": {"lattice_angstrom": [[6.212, 0.0, 0.0], [0.0, 10.759, 0.0], [1.694, -4.587, 38.148]], "species": ["Co", "Co", "Co", "Si", "Si", "Si", "V", "V", "V", "V", "V", "V", "Si", "Si", "Si", "Co", "Co", "Co", "Si", "Co", "Al", "Al", "Al", "Al", "Al", "Al", "Al", "Al", "N", "N", "N", "N", "N", "N", "N", "N", "Al", "Al", "Al", "Al", "Al", "Al", "Al", "Al", "N", "N", "N", "N", "N", "N", "N", "N", "Al", "Al", "Al", "Al", "Al", "Al", "Al", "Al", "N", "N", "N", "N", "N", "N", "N", "N", "Al", "Al", "Al", "Al", "Al", "Al", "Al", "Al", "N", "N", "N", "N", "N", "N", "N", "N", "Al", "Al", "Al", "Al", "Al", "Al", "Al", "Al", "N", "N", "N", "N", "N", "N", "N", "N", "Al", "Al", "Al", "Al", "Al", "Al", "Al", "Al", "N", "N", "N", "N", "N", "N", "N", "N", "Al", "Al", "Al", "Al", "Al", "Al", "Al", "Al", "N", "N", "N", "N", "N", "N", "N", "N", "Al", "Al", "Al", "Al", "Al", "Al", "Al", "Al", "N", "N", "N", "N", "N", "N", "N", "N", "Al", "Al", "Al", "Al", "Al", "Al", "Al", "Al", "N", "N", "N", "N", "N", "N", "N", "N", "Si", "V", "V", "Si", "Co", "Si", "Co", "Co", "Co", "Co", "Co", "Si", "Si", "Si", "V", "V", "V", "V", "V", "V", "Si", "Si", "Si", "Co", "Co", "Co", "Co", "Co", "Co", "Si", "Si", "Si", "V", "V", "V", "V", "V", "V", "Si", "Si", "Si", "Co", "Co", "Co", "Co", "Co", "Co", "Si", "Si", "Si", "V", "V", "V", "V", "V", "V", "Si", "Si", "Si", "Co", "Co", "Co"], "cartesian_positions_angstrom": [[4.329, 4.862, -14.996], [4.322, 8.447, -14.972], [4.345, 1.337, -14.906], [2.049, 4.871, -14.703], [2.065, 8.483, -14.628], [2.058, 1.321, -14.454], [0.208, 6.616, -14.347], [0.172, 10.214, -14.239], [0.245, 3.145, -14.239], [3.639, 10.297, -13.406], [3.243, 6.591, -13.295], [3.098, 3.298, -13.053], [5.217, 8.336, -12.842], [5.17, 5.013, -12.869], [5.219, 1.384, -12.759], [1.301, 7.732, -12.664], [1.348, 5.164, -12.609], [1.265, 1.213, -12.379], [1.582, 9.816, -12.242], [6.12, 3.278, -11.888], [3.063, 5.399, -10.448], [0.037, 5.379, -10.318], [1.59, 2.677, -10.273], [4.657, 8.088, -10.268], [3.1, 10.741, -10.26], [1.537, 8.073, -10.219], [4.625, 2.644, -10.208], [0.044, 0.044, -10.182], [4.658, 6.27, -9.764], [3.113, 3.61, -9.726], [6.207, 3.569, -9.703], [4.65, 0.862, -9.644], [3.117, 8.961, -9.642], [1.56, 6.271, -9.652], [6.189, 9.0, -9.631], [1.595, 0.919, -9.587], [4.654, 6.27, -7.805], [3.103, 3.608, -7.772], [6.212, 3.585, -7.762], [1.556, 6.271, -7.752], [3.109, 8.961, -7.731], [4.652, 0.884, -7.717], [6.206, 8.968, -7.72], [1.566, 0.905, -7.685], [4.652, 2.692, -7.202], [6.202, 5.375, -7.203], [3.114, 5.383, -7.189], [4.658, 8.052, -7.182], [1.551, 8.067, -7.175], [1.558, 2.711, -7.178], [6.213, 0.006, -7.158], [3.111, 10.75, -7.146], [-0.004, 5.38, -5.279], [1.553, 8.065, -5.264], [0.0, 0.0, -5.249], [1.555, 2.702, -5.261], [3.111, 5.382, -5.274], [4.659, 8.059, -5.267], [3.109, 10.754, -5.244], [4.657, 2.695, -5.272], [4.66, 6.273, -4.685], [6.21, 8.963, -4.687], [4.659, 0.902, -4.685], [6.208, 3.588, -4.692], [1.551, 6.271, -4.693], [3.107, 8.959, -4.683], [1.554, 0.902, -4.687], [3.109, 3.59, -4.688], [4.659, 6.276, -2.781], [6.212, 8.966, -2.781], [4.659, 0.897, -2.781], [6.212, 3.586, -2.781], [1.553, 6.276, -2.781], [3.106, 8.966, -2.781], [1.553, 0.897, -2.781], [3.106, 3.586, -2.781], [0.0, 5.38, -2.193], [1.553, 8.069, -2.193], [0.0, 0.0, -2.193], [1.553, 2.69, -2.193], [3.106, 5.38, -2.193], [4.659, 8.069, -2.193], [3.106, 10.759, -2.193], [4.659, 2.69, -2.193], [0.0, 5.38, -0.294], [1.553, 8.069, -0.294], [0.0, 0.0, -0.294], [1.553, 2.69, -0.294], [3.106, 5.38, -0.294], [4.659, 8.069, -0.294], [3.106, 10.759, -0.294], [4.659, 2.69, -0.294], [4.659, 6.276, 0.294], [6.212, 8.966, 0.294], [4.659, 0.897, 0.294], [6.212, 3.586, 0.294], [1.553, 6.276, 0.294], [3.106, 8.966, 0.294], [1.553, 0.897, 0.294], [3.106, 3.586, 0.294], [4.659, 6.276, 2.193], [6.212, 8.966, 2.193], [4.659, 0.897, 2.193], [6.212, 3.586, 2.193], [1.553, 6.276, 2.193], [3.106, 8.966, 2.193], [1.553, 0.897, 2.193], [3.106, 3.586, 2.193], [0.0, 5.38, 2.781], [1.553, 8.069, 2.781], [0.0, 0.0, 2.781], [1.553, 2.69, 2.781], [3.106, 5.38, 2.781], [4.659, 8.069, 2.781], [3.106, 10.759, 2.781], [4.659, 2.69, 2.781], [0.001, 5.374, 4.676], [1.554, 8.077, 4.667], [0.001, 0.006, 4.68], [1.558, 2.685, 4.675], [3.106, 5.376, 4.667], [4.658, 8.07, 4.676], [3.108, 10.762, 4.671], [4.658, 2.689, 4.683], [4.654, 6.269, 5.269], [6.212, 8.97, 5.269], [4.654, 0.894, 5.292], [6.219, 3.575, 5.281], [1.556, 6.282, 5.26], [3.104, 8.974, 5.275], [1.561, 0.895, 5.295], [3.102, 3.588, 5.29], [1.563, 6.297, 7.138], [6.21, 8.976, 7.154], [4.644, 6.266, 7.153], [3.102, 8.981, 7.162], [0.015, 3.56, 7.17], [3.097, 3.591, 7.185], [4.646, 0.896, 7.188], [1.574, 0.891, 7.19], [0.017, 5.377, 7.712], [4.655, 8.064, 7.725], [4.655, 2.696, 7.768], [0.007, 0.012, 7.77], [1.55, 8.086, 7.766], [3.081, 5.39, 7.801], [1.567, 2.668, 7.835], [3.107, 10.746, 7.856], [0.045, 5.394, 9.549], [4.625, 8.047, 9.588], [6.182, 0.026, 9.636], [4.612, 2.694, 9.648], [1.566, 8.144, 9.648], [3.064, 5.384, 9.709], [1.627, 2.66, 9.747], [3.148, 10.693, 9.799], [4.691, 6.253, 10.137], [0.028, 3.6, 10.162], [6.155, 8.98, 10.189], [4.666, 0.918, 10.278], [1.489, 6.371, 10.29], [3.122, 3.62, 10.304], [3.146, 8.875, 10.338], [1.556, 0.819, 10.39], [6.023, 3.569, 11.914], [5.018, 5.957, 11.979], [5.589, 9.187, 12.038], [1.264, 6.896, 12.09], [5.112, 1.465, 12.123], [1.15, 0.56, 12.159], [3.311, 7.883, 12.278], [3.536, 3.83, 12.312], [1.212, 9.216, 13.21], [0.927, 5.046, 13.278], [1.084, 2.429, 13.353], [3.192, 5.763, 13.524], [3.354, 1.974, 13.574], [3.532, 9.516, 13.644], [5.374, 7.394, 13.872], [5.375, 0.378, 14.043], [5.046, 3.902, 14.218], [2.15, 0.313, 14.998], [2.198, 3.859, 15.032], [2.186, 7.518, 14.941], [0.368, 2.11, 15.445], [0.382, 5.667, 15.365], [0.358, 9.244, 15.302], [4.284, 2.084, 15.724], [4.268, 5.658, 15.666], [4.308, 9.265, 15.749], [6.011, 0.27, 16.567], [6.0, 3.903, 16.616], [6.013, 7.468, 16.534], [3.732, 0.282, 16.962], [3.752, 3.891, 16.986], [3.734, 7.467, 16.939], [1.964, 2.099, 17.341], [1.942, 5.67, 17.305], [1.924, 9.252, 17.266], [5.054, 2.069, 18.295], [5.034, 5.701, 18.301], [5.036, 9.247, 18.313], [0.644, 0.274, 18.641], [0.633, 3.9, 18.68], [0.64, 7.465, 18.619], [2.914, 0.273, 19.054], [2.908, 3.896, 19.068], [2.909, 7.469, 19.048], [1.198, 2.079, 19.832], [1.196, 5.694, 19.875], [1.204, 9.243, 19.843], [3.473, 2.086, 20.24], [3.472, 5.695, 20.28], [3.47, 9.238, 20.292], [5.272, 0.265, 20.59], [5.261, 3.903, 20.62], [5.292, 7.475, 20.602], [2.135, 0.292, 21.555], [2.153, 3.889, 21.602], [2.205, 7.451, 21.673], [0.338, 2.077, 21.892], [0.357, 5.699, 21.97], [0.379, 9.249, 21.928], [4.309, 2.096, 22.324], [4.319, 5.729, 22.388], [4.32, 9.216, 22.396]]}, "structure_relaxed_in_r2scan": {"lattice_angstrom": [[6.212, 0.0, 0.0], [0.0, 10.759, 0.0], [1.683, -4.563, 38.186]], "species": ["Co", "Co", "Co", "Si", "Si", "Si", "V", "V", "V", "V", "V", "V", "Si", "Si", "Si", "Co", "Co", "Co", "Si", "Co", "Al", "Al", "Al", "Al", "Al", "Al", "Al", "Al", "N", "N", "N", "N", "N", "N", "N", "N", "Al", "Al", "Al", "Al", "Al", "Al", "Al", "Al", "N", "N", "N", "N", "N", "N", "N", "N", "Al", "Al", "Al", "Al", "Al", "Al", "Al", "Al", "N", "N", "N", "N", "N", "N", "N", "N", "Al", "Al", "Al", "Al", "Al", "Al", "Al", "Al", "N", "N", "N", "N", "N", "N", "N", "N", "Al", "Al", "Al", "Al", "Al", "Al", "Al", "Al", "N", "N", "N", "N", "N", "N", "N", "N", "Al", "Al", "Al", "Al", "Al", "Al", "Al", "Al", "N", "N", "N", "N", "N", "N", "N", "N", "Al", "Al", "Al", "Al", "Al", "Al", "Al", "Al", "N", "N", "N", "N", "N", "N", "N", "N", "Al", "Al", "Al", "Al", "Al", "Al", "Al", "Al", "N", "N", "N", "N", "N", "N", "N", "N", "Al", "Al", "Al", "Al", "Al", "Al", "Al", "Al", "N", "N", "N", "N", "N", "N", "N", "N", "Si", "V", "V", "Si", "Co", "Si", "Co", "Co", "Co", "Co", "Co", "Si", "Si", "Si", "V", "V", "V", "V", "V", "V", "Si", "Si", "Si", "Co", "Co", "Co", "Co", "Co", "Co", "Si", "Si", "Si", "V", "V", "V", "V", "V", "V", "Si", "Si", "Si", "Co", "Co", "Co", "Co", "Co", "Co", "Si", "Si", "Si", "V", "V", "V", "V", "V", "V", "Si", "Si", "Si", "Co", "Co", "Co"], "cartesian_positions_angstrom": [[4.327, 4.825, -15.016], [4.363, 8.412, -15.0], [4.377, 1.3, -14.934], [2.016, 4.835, -14.763], [2.105, 8.455, -14.69], [2.087, 1.28, -14.504], [0.24, 6.633, -14.353], [0.203, 10.174, -14.296], [0.267, 3.077, -14.198], [3.642, 10.264, -13.366], [3.253, 6.543, -13.383], [3.177, 3.266, -13.149], [5.258, 8.326, -12.855], [5.218, 5.004, -12.906], [5.227, 1.322, -12.774], [1.354, 7.79, -12.71], [1.435, 5.105, -12.644], [1.3, 1.229, -12.434], [1.536, 9.852, -12.219], [6.078, 3.249, -11.898], [3.051, 5.393, -10.448], [0.037, 5.361, -10.346], [1.589, 2.68, -10.298], [4.662, 8.11, -10.298], [3.104, 10.754, -10.264], [1.541, 8.071, -10.267], [4.617, 2.648, -10.21], [0.064, 0.06, -10.193], [4.656, 6.275, -9.795], [3.106, 3.612, -9.702], [6.207, 3.565, -9.692], [4.659, 0.868, -9.639], [3.114, 8.962, -9.646], [1.544, 6.275, -9.657], [6.198, 9.003, -9.634], [1.607, 0.931, -9.563], [4.652, 6.272, -7.84], [3.1, 3.606, -7.782], [6.21, 3.584, -7.779], [1.549, 6.273, -7.773], [3.108, 8.961, -7.754], [4.656, 0.884, -7.733], [6.207, 8.971, -7.746], [1.57, 0.912, -7.693], [4.651, 2.692, -7.188], [6.196, 5.376, -7.2], [3.113, 5.388, -7.19], [4.659, 8.051, -7.182], [1.55, 8.067, -7.17], [1.554, 2.716, -7.159], [6.216, 0.006, -7.15], [3.114, 10.749, -7.139], [-0.008, 5.382, -5.289], [1.552, 8.067, -5.273], [-0.0, 0.0, -5.256], [1.552, 2.704, -5.263], [3.11, 5.385, -5.285], [4.658, 8.06, -5.279], [3.11, 10.753, -5.251], [4.656, 2.695, -5.276], [4.658, 6.275, -4.68], [6.209, 8.964, -4.681], [4.66, 0.903, -4.677], [6.207, 3.592, -4.684], [1.55, 6.273, -4.689], [3.107, 8.96, -4.677], [1.555, 0.903, -4.679], [3.108, 3.594, -4.682], [4.659, 6.276, -2.781], [6.212, 8.966, -2.781], [4.659, 0.897, -2.781], [6.212, 3.586, -2.781], [1.553, 6.276, -2.781], [3.106, 8.966, -2.781], [1.553, 0.897, -2.781], [3.106, 3.586, -2.781], [0.0, 5.38, -2.193], [1.553, 8.069, -2.193], [0.0, 0.0, -2.193], [1.553, 2.69, -2.193], [3.106, 5.38, -2.193], [4.659, 8.069, -2.193], [3.106, 10.759, -2.193], [4.659, 2.69, -2.193], [0.0, 5.38, -0.294], [1.553, 8.069, -0.294], [0.0, 0.0, -0.294], [1.553, 2.69, -0.294], [3.106, 5.38, -0.294], [4.659, 8.069, -0.294], [3.106, 10.759, -0.294], [4.659, 2.69, -0.294], [4.659, 6.276, 0.294], [6.212, 8.966, 0.294], [4.659, 0.897, 0.294], [6.212, 3.586, 0.294], [1.553, 6.276, 0.294], [3.106, 8.966, 0.294], [1.553, 0.897, 0.294], [3.106, 3.586, 0.294], [4.659, 6.276, 2.193], [6.212, 8.966, 2.193], [4.659, 0.897, 2.193], [6.212, 3.586, 2.193], [1.553, 6.276, 2.193], [3.106, 8.966, 2.193], [1.553, 0.897, 2.193], [3.106, 3.586, 2.193], [0.0, 5.38, 2.781], [1.553, 8.069, 2.781], [0.0, 0.0, 2.781], [1.553, 2.69, 2.781], [3.106, 5.38, 2.781], [4.659, 8.069, 2.781], [3.106, 10.759, 2.781], [4.659, 2.69, 2.781], [-0.001, 5.376, 4.682], [1.551, 8.079, 4.675], [-0.002, 0.008, 4.685], [1.556, 2.688, 4.681], [3.102, 5.378, 4.675], [4.655, 8.072, 4.682], [3.106, 10.763, 4.678], [4.655, 2.691, 4.69], [4.653, 6.271, 5.262], [6.209, 8.974, 5.259], [4.652, 0.898, 5.283], [6.217, 3.579, 5.276], [1.553, 6.284, 5.256], [3.103, 8.976, 5.268], [1.557, 0.899, 5.283], [3.099, 3.591, 5.286], [1.559, 6.3, 7.144], [6.205, 8.978, 7.155], [4.643, 6.27, 7.156], [3.101, 8.981, 7.169], [0.012, 3.561, 7.176], [3.093, 3.595, 7.196], [4.643, 0.901, 7.191], [1.568, 0.893, 7.188], [0.012, 5.376, 7.706], [4.656, 8.065, 7.708], [4.654, 2.699, 7.759], [0.001, 0.015, 7.754], [1.543, 8.089, 7.737], [3.081, 5.396, 7.783], [1.562, 2.669, 7.821], [3.103, 10.753, 7.825], [0.048, 5.393, 9.557], [4.626, 8.052, 9.594], [6.172, 0.02, 9.641], [4.598, 2.706, 9.656], [1.551, 8.154, 9.639], [3.062, 5.391, 9.714], [1.62, 2.659, 9.756], [3.138, 10.696, 9.78], [4.691, 6.255, 10.14], [0.019, 3.596, 10.16], [6.147, 8.986, 10.166], [4.653, 0.927, 10.246], [1.498, 6.379, 10.249], [3.11, 3.631, 10.268], [3.134, 8.888, 10.262], [1.55, 0.819, 10.369], [6.049, 3.579, 11.923], [5.022, 5.951, 11.98], [5.641, 9.108, 12.067], [1.235, 6.878, 12.071], [5.154, 1.464, 12.072], [1.15, 0.561, 12.145], [3.266, 7.872, 12.214], [3.515, 3.794, 12.305], [1.22, 9.227, 13.201], [0.96, 5.027, 13.275], [1.094, 2.427, 13.332], [3.203, 5.76, 13.494], [3.359, 1.956, 13.549], [3.577, 9.437, 13.638], [5.368, 7.341, 13.861], [5.364, 0.378, 13.993], [5.051, 3.879, 14.22], [2.197, 0.27, 14.941], [2.241, 3.845, 15.009], [2.219, 7.541, 14.92], [0.405, 2.098, 15.427], [0.422, 5.648, 15.366], [0.364, 9.218, 15.282], [4.303, 2.076, 15.7], [4.288, 5.651, 15.638], [4.333, 9.243, 15.738], [6.031, 0.251, 16.519], [6.004, 3.888, 16.596], [6.026, 7.443, 16.52], [3.745, 0.265, 16.933], [3.768, 3.878, 16.973], [3.738, 7.453, 16.927], [1.981, 2.094, 17.347], [1.963, 5.637, 17.332], [1.941, 9.243, 17.266], [5.066, 2.049, 18.256], [5.059, 5.695, 18.273], [5.053, 9.231, 18.289], [0.644, 0.26, 18.632], [0.632, 3.882, 18.676], [0.652, 7.454, 18.619], [2.922, 0.262, 19.029], [2.913, 3.883, 19.059], [2.926, 7.454, 19.037], [1.221, 2.066, 19.836], [1.215, 5.678, 19.876], [1.222, 9.232, 19.853], [3.503, 2.067, 20.224], [3.506, 5.68, 20.269], [3.494, 9.229, 20.278], [5.29, 0.24, 20.615], [5.279, 3.882, 20.641], [5.315, 7.475, 20.616], [2.14, 0.285, 21.517], [2.16, 3.874, 21.578], [2.22, 7.424, 21.648], [0.366, 2.061, 21.912], [0.365, 5.688, 21.977], [0.413, 9.236, 21.955], [4.332, 2.073, 22.315], [4.328, 5.717, 22.385], [4.339, 9.211, 22.395]]}}], "notes_on_the_results": {"notes": ["the search could add or remove atoms at the chemical potentials given, as if from a reservoir, and the interface energy includes what that gained; had the two crystals been their only source, with pure elements left over, the same cells would give 3.25 J/m², or less if those elements reacted in turn"]}, "run_times": ["structure search with the learned potential PET-MAD (226 atoms): 1,834 s on 16 vCPUs (AMD EPYC).", "r²SCAN relaxation in our DFT code (226 atoms): 272 s on 16 vCPUs (AMD EPYC).", "r²SCAN single point in our DFT code (226 atoms): 3,496 s on 16 vCPUs (AMD EPYC)."]}